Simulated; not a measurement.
{"formula": "Zr3Ru2In", "space_group": "P4/mmm", "property": "relaxed structure and formation energy", "method": {"name": "r²SCAN", "program": "dft", "known_error": "On alloys and other crystals with few anions or none in our tests, it missed measured formation enthalpies by 0.05 eV per atom and volumes by 1.5% on average. Its competing phases and elements may have used any of our builds. Put on one zero, their energies agreed within 0.13 meV per atom in nine of ten, but about one magnetic run in fifty ended in another state."}, "notes": ["A learned potential took the relaxation's first steps, and DFT finished it. No distortion of lower symmetry was looked for, except any that an order of spins or orbitals brings, so the crystal may be unstable against one.", "The hull is built from a list of measured and predicted phases of these elements, in the same method. Most of those were relaxed by a learned potential and then loosely by DFT, which in a few left the potential's cell as it was.", "In our tests the cohesive energies of 22 transition metals missed by 0.4 eV per atom on average, and a compound carries its elements' errors in proportion.", "The states at the Fermi level are averaged over about 0.1 eV.", "A label such as Zr1 counts that element's sites, in the structure's order.", "The formation energy is relative to ω-Zr (lower in r²SCAN than its usual form), hcp Ru and tetragonal In.", "Our list of phases has no other structure of this formula, so none was compared."], "structure": {"cell": {"a": 3.218, "c": 11.005}, "sites": [["Zr", "1a", 0, 0, 0], ["Zr", "2g", 0, 0, 0.2993], ["Ru", "2h", 0.5, 0.5, 0.149], ["In", "1d", 0.5, 0.5, 0.5]], "relaxed_in": "r²SCAN", "before_relaxation": {"source": "a calculated one from the Alexandria database", "space_group": "P4/mmm", "cell": {"a": 3.224, "c": 11.116}, "sites": [["Zr", "1a", 0, 0, 0], ["Zr", "2g", 0, 0, 0.2998], ["Ru", "2h", 0.5, 0.5, 0.1488], ["In", "1d", 0.5, 0.5, 0.5]]}}, "values": {"formation_energy_eV_per_atom": -0.569, "energy_above_hull_meV_per_atom": 56, "cohesive_energy_eV_per_atom": 5.91, "band_gap_eV": 0.0, "states_at_fermi_level_per_eV_per_atom": 0.42, "unenhanced_sommerfeld_coefficient_mJ_per_K2_per_mol_of_atoms": 0.99, "density_g_per_cm3": 8.61, "volume_Å3_per_atom": 18.99, "magnetic_order": "none", "dimensions_of_bonding": 3, "is_polar": false, "nearest_neighbours_Å": {"Zr–Ru": 2.8, "Zr–In": 3.17}, "neighbours": {"Zr1": "8 Ru at 2.80 Å and 6 Zr (4 at 3.22 and 2 at 3.29 Å)", "Zr2": "4 Ru at 2.81 Å, 4 In at 3.17 Å and 5 Zr (4 at 3.22 and 1 at 3.29 Å)", "Ru": "8 Zr (4 at 2.80 and 4 at 2.81 Å) and 5 Ru (4 at 3.22 and 1 at 3.28 Å)", "In": "8 Zr at 3.17 Å and 4 In at 3.22 Å [cuboctahedron]"}, "shortest_distances_of_other_pairs_Å": {"Ru–In": 3.86}, "lowest_mixture_of_other_formulas": [{"formula": "ZrRu", "space_group": "Pm-3m", "share_of_atoms": 0.667, "formation_energy_eV_per_atom": -0.72, "structure_is_from": "the Materials Project"}, {"formula": "ZrIn", "space_group": "P4/mmm", "share_of_atoms": 0.333, "formation_energy_eV_per_atom": -0.434, "structure_is_from": "the Materials Project"}], "energy_above_that_mixture_meV_per_atom": 56}, "notes_on_the_results": {"notes": ["No lower state came from starting with parallel or opposed spins."]}, "run_times": {"relaxation_and_ground_state": ["The learned potential PET-MAD, first guess at the structure, which DFT may not use (6 atoms): 13 s on 4 vCPUs (AMD EPYC).", "r²SCAN single point, 11 runs: from 5 s (6 atoms, 288 k-points, light settings) to 15 s (12 atoms, 144 k-points, spin-polarised, light settings) on 4 vCPUs, summing to 1.8 min.", "r²SCAN relaxation (6 atoms, 324 k-points, 6 steps): 14 s on 4 vCPUs (Intel Xeon).", "r²SCAN relaxation (6 atoms, 726 k-points, 4 steps): 7 s on 16 vCPUs (AMD EPYC).", "r²SCAN single point with band energies (6 atoms, 392 k-points, bands at 196 k-points): 11 s on 4 vCPUs (AMD EPYC).", "Together these used 11 vCPU-minutes."]}}